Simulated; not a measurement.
{"molecule": "SbH2(NMe2)", "what": "The cross section and rate for the ionisation of (dimethylamido)dihydridoantimony by electrons, with its polarisability, in the gas", "formula": "C2H8NSb", "ligands": {"NMe2": "dimethylamido"}, "about": "Each species is calculated as one molecule in vacuum, in its lowest form found. Molecules are chosen to fill series, and some have never been made.", "series": ["The ions of MH2(NMe2), in the gas", "The ions of SbH2X, in the gas", "The ions of SbH₃₋ₙ(NMe2)ₙ, in the gas"], "method": {"structure": "The lowest form found of the neutral, a singlet, from starts that the learned potential OrbMol-v2 proposed. It was relaxed in ωB97X-D3(BJ), in PySCF.", "cross_section": "The binary-encounter-Bethe (BEB) model of Kim and Rudd (Phys. Rev. A 50, 3954), a formula with no fitted constant, on the binding and kinetic energies of Hartree–Fock orbitals from PySCF 2.15.1. Those are in def2-TZVP. The level with the largest share (65%) of the orbital that ωB97X-D3(BJ)'s ion lacks is moved to ωB97M-V's vertical ionisation energy, as is any that lies above that, and the others keep Hartree–Fock's energies, which are often too deep. The rates depend strongly on those levels, so they're rougher than the peak. It's the total over all the ions that a collision gives, but leaves out excitation followed by autoionisation. Orbitals of like energies are listed together. Atoms beyond Ne have that basis uncontracted, and SBKJC core potentials, after Huo and Kim (Chem. Phys. Lett. 319, 576). Ionisation from those cores is left out.", "on_G₀W₀'s_levels": "The same sum, on ωB97X-D3(BJ)'s orbitals in that basis, with their binding energies from PySCF's G₀W₀ (density-fitted, by analytic continuation), and with no level moved. Each estimates a band of the photoelectron spectrum, without spin–orbit coupling, though beyond about 20 eV a real band often breaks up into satellites. Levels that DFT puts deeper than 40 eV only keep DFT's energies, and are marked so. A level's make-up is Löwdin's, in the free atoms' orbitals.", "dipole_and_polarisability": "ωB97M-V without its VV10 term, in PySCF, with all electrons in x2c-TZVPPall and diffuse functions. The polarisability is the electronic part alone, from the dipole in small static fields."}, "checks_against_measurements": ["On 13 measured peak cross sections of main-group molecules (etchants, CO2 and halides of Si, Ga, Ge and Sn), BEB on Hartree–Fock's levels is off by a mean of 1.54 Å² (20.6%), and it misses the limits that were set beforehand (20% in values, 50% in their differences, and 85% of those with the right sign). Its mean signed error is -9.8%, and its largest is 3.71 Å². Its differences between related molecules are 38% off, and 10 of the 11 that are clearly not zero have the right sign. On those 13, BEB on G₀W₀'s levels is off by 22.7%, and misses the limits too. On 7 more (alcohols, oxides of nitrogen and C2H2), which are too few to judge, the two are off by 12.5% and 20.6%, or 16.1% and 19.5% with a rough value for SiMe4.", "The rates, and the cross sections away from the peak, aren't checked.", "On 240 measured photoelectron bands up to 20 eV, of 50 small closed-shell molecules with no metal (matched in order), G₀W₀ is off by a mean of 0.24 eV (1.6%) and at most 1.0 eV, which passes the limit of 3% that was set beforehand. On 58 measured first bands of closed shells, many with heavy atoms, G₀W₀ is off by a mean of 0.15 eV (1.3%) and at most 0.5 eV, which passes the limit of 3% that was set beforehand. Radicals' aren't checked.", "On 16 measured polarisabilities (of hydrides, halides, three metallocenes and OsO4), ωB97M-V is off by a mean of 0.31 Å³ (3.6%), which passes the limit of 6% that was set beforehand, as do its trends. It had no case like this one, so this counts as unchecked."], "vertical_ionisation_energy_eV": {"ωB97M-V": 8.29, "PBE0-D3(BJ)": 8.16, "r²SCAN-D4": 8.09, "B2GP-PLYP-D3(BJ)": 8.3, "CCSD(T)": 8.39}, "Hartree–Fock_orbitals_[binding_eV,kinetic_eV,electrons]": [[9.5, 22.2, 2], [9.6, 31.8, 2, "moved to the ionisation energy"], [12.4, 21.0, 2], [12.9, 25.5, 2], [13.9, 34.0, 2], [14.7, 27.4, 2], [16.2, 31.6, 2], [16.5, 25.2, 2], [16.9, 26.3, 2], [19.9, 18.8, 2], [23.0, 33.7, 2], [25.8, 36.8, 2], [32.3, 45.6, 2], [306.0, 436.0, 4], [422.9, 602.0, 2]], "BEB_cross_section_Å²": {"10 eV": 0.445, "12 eV": 1.23, "15 eV": 2.72, "20 eV": 5.61, "30 eV": 9.74, "50 eV": 12.8, "70 eV": 13.2, "100 eV": 12.6, "200 eV": 9.69, "500 eV": 5.54, "1000 eV": 3.32}, "its_peak": {"eV": 67, "Å²": 13.2}, "BEB_rate_coefficient_for_Maxwellian_electrons_m³_per_s": {"kT = 2 eV": {"value": 6.3e-16, "with_the_methods'_highest_and_lowest_ionisation_energies": [6e-16, 6.8e-16]}, "kT = 3 eV": {"value": 4e-15, "with_the_methods'_highest_and_lowest_ionisation_energies": [3.9e-15, 4.2e-15]}, "kT = 5 eV": {"value": 2.2e-14, "with_the_methods'_highest_and_lowest_ionisation_energies": [2.2e-14, 2.3e-14]}, "kT = 10 eV": {"value": 1e-13, "with_the_methods'_highest_and_lowest_ionisation_energies": [1e-13, 1e-13]}}, "on_G₀W₀'s_levels": {"G₀W₀_levels_[binding_eV,kinetic_eV,electrons,make-up]": [[8.6, 41.2, 2, "69% N 2p, 23% H 1s"], [9.5, 15.5, 2, "62% Sb 5p"], [11.8, 24.8, 2, "41% H 1s, 26% Sb 5p"], [12.2, 21.8, 2, "41% H 1s, 29% Sb 5p"], [13.1, 34.2, 2, "52% C 2p, 32% H 1s"], [14.0, 28.0, 2, "59% C 2p, 38% H 1s"], [15.2, 33.1, 2, "47% C 2p, 25% N 2p"], [15.5, 26.0, 4, "46% C 2p, 28% H 1s"], [18.2, 22.8, 2, "33% Sb 5s, 30% H 1s"], [20.4, 30.4, 2, "26% H 1s, 20% C 2s"], [22.9, 38.0, 2, "48% C 2s, 32% H 1s"], [27.5, 46.1, 2, "44% N 2s, 25% C 2s"], [280.0, 435.5, 4, "99% C 1s", "DFT's"], [391.8, 601.5, 2, "100% N 1s", "DFT's"]], "BEB_cross_section_Å²": {"10 eV": 0.324, "12 eV": 1.11, "15 eV": 2.86, "20 eV": 6.16, "30 eV": 10.6, "50 eV": 13.8, "70 eV": 14.2, "100 eV": 13.5, "200 eV": 10.3, "500 eV": 5.88, "1000 eV": 3.52}, "its_peak": {"eV": 66, "Å²": 14.2}, "BEB_rate_coefficient_for_Maxwellian_electrons_m³_per_s": {"kT = 2 eV": 5.8e-16, "kT = 3 eV": 4e-15, "kT = 5 eV": 2.3e-14, "kT = 10 eV": 1.1e-13}, "agreement": "Its first level, at 8.61 eV, is 4% above ωB97M-V's vertical ionisation energy. Its peak is 7% above that on Hartree–Fock's levels, and its rate at kT = 3 eV is 1% above theirs."}, "in_ωB97M-V": {"dipole_moment_D": 0.48, "mean_polarisability_Å³": 11.7}, "atoms_in_ωB97X-D3(BJ)_Å": "Sb 0.000 0.000 0.000; H -1.489 -0.849 0.141; H 0.601 -1.190 -1.059; C -1.341 0.666 -2.565; N -0.547 1.243 -1.496; C -1.079 2.520 -1.051; H -2.369 0.420 -2.251; H -1.406 1.373 -3.402; H -0.871 -0.248 -2.932; H -1.069 3.236 -1.881; H -2.116 2.457 -0.682; H -0.458 2.931 -0.251", "run_times": ["ωB97X-D3(BJ) relaxations of a neutral species, with its vibrations, and its single points in four functionals and with spin–orbit coupling, and its ions at that structure, its Hartree–Fock orbitals and its dipole in small fields, in PySCF (12 atoms): 641 s on 4 vCPUs (AMD EPYC).", "ωB97X-D3(BJ) single points of a neutral and its cation, with the neutral's Hartree–Fock orbitals and G0W0 levels, in PySCF (12 atoms): 45 s on 4 vCPUs (AMD EPYC)."]}